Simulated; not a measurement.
{"formula": "TeSe2", "space_group": "R-3m", "property": "point defect", "of": {"defect": "interstitial H"}, "method": {"name": "HSE06 supercell at one k-point, with the atoms held where r²SCAN+rVV10 left them after a search in PBEsol, and corrected for its size", "program": "VASP 6.6.1, with our DFT code for the band gap and the permittivities, and pydefect 0.10.1 for the correction", "known_error": "Hydrogen's levels were 0.09 eV from measured ones on average in eight semiconductors."}, "notes": ["Charges from +1 to −1 were calculated, in a supercell of 48 atoms whose images lie 11.0 Å apart. There, at one mean-value k-point, away from Γ, VASP relaxed eleven defect structures with PBEsol, and then, with r²SCAN+rVV10, the best at each charge that the defect held. A relaxation stops, often at its first step in the second functional, once it is predicted to gain under 4 meV more in the first or 8 meV in the second, and that gain is counted. One that runs out of steps may have up to 50 meV left. The size correction (after Kumagai and Oba) uses a static permittivity of 10 to 165 by axis, from our DFT code's perturbation theory with r²SCAN. That functional gives this crystal a direct gap of only 0.25 eV, so the permittivity is a rough one, from a coarse k-mesh that avoids the points of high symmetry.", "Only the nearest neighbours are listed, so longer bonds may be left out.", "A shallow level's depth isn't the hybrid's own, since the model takes its mass and permittivity from the study in r²SCAN.", "The remaining notes are on the crystal's structure and ground state.", "The ground state's two gaps alone don't show whether spin–orbit coupling has inverted the bands.", "With spin–orbit coupling a gap in r²SCAN+rVV10 is usually too narrow, unless the bands are inverted, so it needn't be nearer the real one than the gap without."], "caution": "The crystal's structure or ground state is in some doubt; see the notes after the results.", "values": {"host_band_gap_eV": 0.41, "stable_charges": [1, 0], "transition_levels": [{"charges": "+1/0", "above_valence_band_eV": 0.41, "below_conduction_band_eV": 0.0, "kind": "shallow donor"}]}, "structure": {"cell": {"a": 3.937, "c": 18.792}, "sites": [["Te", "3a", 0, 0, 0], ["Se", "6c", 0, 0, 0.2448]], "relaxed_in": "r²SCAN+rVV10", "starting_structure": "a calculated one from the Alexandria database"}, "ground_state": {"method": "r²SCAN+rVV10", "program": "our DFT code", "energy_above_hull_meV_per_atom": 19, "magnetic_order": "none"}, "notes_on_the_results": {"notes": ["VASP then ran HSE06 on two of the defect's structures and on the perfect cell, with the atoms held. Those are the states that were stable in r²SCAN or might become so, and the hybrid hasn't tested any other charge. The valence-band top is the perfect cell's highest level, moved by r²SCAN's step from its k-point to the true top, and the gap of 0.4 eV is HSE06's by our DFT code. These values leave out spin–orbit coupling, which narrows the ground state's gap by 0.12 eV.", "As the Fermi level rises through the gap, the defect's charge goes from +1 to 0. (+1/0) is shallow: no deeper state of its electron was found, and a hydrogen-like model with a calculated band mass of 0.12 free-electron masses binds it by under 0.01 eV. No negative state was found to be stable in the gap.", "Counting from the valence-band top, the study from r²SCAN+rVV10's energies, in the same gap, has (+1/0) shallow, under 0.01 eV from the conduction-band bottom by a hydrogen-like model.", "At a charge of +1, it has 1 Se at 1.50 Å.", "The remaining notes are on the crystal's structure and ground state.", "The crystal lies 19 meV per atom above another structure of this formula, one from the Materials Project in space group C2, whose strongest bonds, judged by their lengths, form chains.", "In r²SCAN+rVV10, a gap as narrow as this crystal's is often half the real one, or less."]}, "run_times": {"this_property": ["Our DFT code, r²SCAN single point, 2 runs (3 atoms): 6 s (108 k-points) and 6 s (500 k-points) on 4 vCPUs (AMD EPYC).", "Our DFT code, r²SCAN single point with band energies, 5 runs (3 atoms, 256 k-points): from 5 s (bands at 15 k-points) to 9 s (bands at 156 k-points) on 4 vCPUs (AMD EPYC), summing to 31 s.", "Our DFT code, HSE06 single point with band energies, 2 runs (3 atoms, 196 k-points, bands at 3 k-points): 26 to 27 s each on 16 vCPUs (AMD EPYC).", "Our DFT code, r²SCAN DFPT permittivity and Born charges with their ground state (3 atoms, 108 k-points): 91 s on 4 vCPUs (AMD EPYC).", "Our DFT code, r²SCAN DFPT Γ-point phonons with their ground state (3 atoms, 108 k-points): 2.6 min on 4 vCPUs (AMD EPYC).", "pydefect, finite-size charge corrections, 12 runs: 2 to 4 s each on 4 vCPUs, summing to 37 s.", "Its runs, timed or not, include those on the perfect crystal, and the semilocal search for the defect's structures."]}}